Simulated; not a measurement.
{"formula": "GaZr4S8", "space_group": "F-43m", "property": "electric field gradients and quadrupole couplings", "method": {"name": "r²SCAN", "program": "dft", "known_error": "In our tests on 74 crystals, 83 quadrupole couplings of various elements lay typically 10% from the measured ones, and within 25% four times in five, though small ones can be far off."}, "notes": ["The gradients are for atoms at rest. Vzz is the tensor's principal value of largest size. A coupling is the size of eQVzz/h, for the isotope's tabulated quadrupole moment Q (Stone, IAEA, INDC(NDS)-0833, 2021). A site's number counts its element's sites in the structure's order."], "caution": "Some of these results are doubtful; see the notes after them.", "structure": {"cell": {"a": 10.472}, "sites": [["Ga", "4a", 0, 0, 0], ["Zr", "16e", 0.3803, 0.3803, 0.3803], ["S", "16e", 0.1286, 0.1286, 0.1286], ["S", "16e", 0.623, 0.623, 0.623]], "relaxed_in": "r²SCAN", "starting_structure": "a guess, made by putting other elements into another crystal's structure, and relaxing or resizing it with learned potentials"}, "values": {"sites": {"Ga": {"Vzz_1e21_V_per_m2": 0.0}, "Zr": {"Vzz_1e21_V_per_m2": 1.46, "asymmetry": 0.0, "isotope": "91Zr", "quadrupole_coupling_size_MHz": 6.21, "highest_NQR_line_MHz": 1.86}, "S1": {"Vzz_1e21_V_per_m2": 8.32, "asymmetry": 0.0, "Vzz_axis": "along ⟨111⟩ (towards a neighbouring Ga)", "isotope": "33S", "quadrupole_coupling_size_MHz": 14.0, "highest_NQR_line_MHz": 6.98}, "S2": {"Vzz_1e21_V_per_m2": 0.0}}}, "ground_state": {"method": "r²SCAN", "program": "dft", "energy_above_hull_meV_per_atom": 43, "magnetic_order": "none"}, "notes_on_the_results": {"notes": ["By Löwdin's projections, S1's p orbital along the axis of Vzz holds 1.44 electrons, and the two across it 1.63 each on average. These counts move charge from anions to cations, so they compare only between sites with like neighbours, and to about 0.03 electron. In our tests an imbalance of under 0.2 electron followed the gradient poorly.", "At S2, Vzz is under 0.005 in size, and is counted as zero.", "At Zr, a coarser mesh of k-points may change the gradient by up to a quarter, or by 0.04 × 10²¹ V/m² where it is small."]}, "run_times": {"this_property": ["r²SCAN single point with electric field gradients, 2 runs (13 atoms): 18 s (7×7×7 k-mesh) and 26 s (9×9×9 k-mesh) on 4 vCPUs (Intel Xeon).", "r²SCAN single point (13 atoms, 7×7×7 k-mesh): 18 s on 4 vCPUs (Intel Xeon).", "Together these used 4.1 vCPU-minutes."]}}